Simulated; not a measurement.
{"formula": "Sr6Ag5Zn", "space_group": "Cmmm", "property": "Bader charges", "method": {"name": "r²SCAN, with Bader's analysis of the density", "program": "our DFT code", "known_error": "In our tests on over 100 crystals, our DFT code's and VASP's mean charges of an element differed by 0.01 e in the median, and by about 0.3 e at most, in perchlorates, where our DFT code's match a calculation with all the electrons."}, "notes": ["Sites are numbered by element in the order of the structure's list, and are given only where an element's atoms differ by 0.05 e or more.", "A Bader charge is not an oxidation state: in a salt it's usually smaller, and in an alloy it also counts how the atoms share the space.", "Our own script averages the atoms' charges, and gives any maximum of the density on a bond between two like atoms of a non-metal or metalloid to those atoms.", "Electrons between the atoms, as in an electride, count as an atom's unless the density has a maximum there."], "values": {"mean_charges_e": {"Sr": 1.28, "Ag": -1.29, "Zn": -1.21}, "charges_of_unlike_sites_e": {"Ag1": -1.32, "Ag2": -1.26, "Ag3": -1.31}, "mean_basin_volumes_Å3": {"Sr": 21.6, "Ag": 37.9, "Zn": 35.8}}, "structure": {"cell": {"a": 5.523, "b": 16.572, "c": 7.748}, "sites": [["Sr", "4k", 0, 0, 0.2513], ["Sr", "8n", 0, 0.334, 0.2517], ["Ag", "2b", 0.5, 0, 0], ["Ag", "4i", 0, 0.1679, 0], ["Ag", "4j", 0, 0.1655, 0.5], ["Zn", "2c", 0.5, 0, 0.5]], "relaxed_in": "r²SCAN", "starting_structure": "a calculated one from the Alexandria database"}, "ground_state": {"method": "r²SCAN", "program": "our DFT code", "energy_above_hull_meV_per_atom": 60, "magnetic_order": "none"}, "run_times": {"this_property": ["Our DFT code, r²SCAN single point with Bader charges (12 atoms, 270 k-points): 17 s on 16 vCPUs (AMD EPYC)."]}}